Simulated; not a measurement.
{"formula": "C17H20N2O", "space_group": "P1", "property": "band gap", "method": {"name": "HSE06, without phonons or spin–orbit coupling, but for the values that name the coupling", "program": "dft", "known_error": "In our tests on crystals of molecules or rare-gas atoms, HSE06's gap was 2 to 4.6 eV narrower than our G₀W₀'s and 3.8 narrower than one measured band gap, though 0.3 above one edge of absorption."}, "notes": ["Coordinates of k are in the reciprocal axes of the conventional cell."], "structure": {"cell": {"a": 5.903, "b": 7.683, "c": 8.872, "alpha": 114.81, "beta": 101.31, "gamma": 99.78}, "sites": [["C", "1a", 0, 0, 0], ["C", "1a", -0.0133, 0.6076, 0.1499], ["C", "1a", 0.0035, 0.778, 0.2996], ["C", "1a", 0.0557, 0.1639, 0.7795], ["C", "1a", 0.1639, 0.9558, 0.9059], ["C", "1a", 0.1917, 0.0384, 0.7955], ["C", "1a", 0.2338, 0.3709, 0.4703], ["C", "1a", 0.5007, 0.4712, 0.5125], ["C", "1a", 0.5396, 0.6911, 0.5607], ["C", "1a", 0.5794, 0.5957, 0.0242], ["C", "1a", 0.5917, 0.3682, 0.357], ["C", "1a", 0.5991, 0.7669, 0.1738], ["C", "1a", 0.6426, 0.3045, 0.6881], ["C", "1a", 0.7747, 0.5151, 0.0103], ["C", "1a", 0.8101, 0.8587, 0.3122], ["C", "1a", 0.8627, 0.1249, 0.9835], ["C", "1a", 0.8905, 0.2074, 0.8729], ["H", "1a", 0.0784, 0.2299, 0.6949], ["H", "1a", 0.1377, 0.545, 0.1403], ["H", "1a", 0.1703, 0.8506, 0.4057], ["H", "1a", 0.1317, 0.376, 0.3562], ["H", "1a", 0.1657, 0.4495, 0.5787], ["H", "1a", 0.2026, 0.2146, 0.4411], ["H", "1a", 0.272, 0.8595, 0.9203], ["H", "1a", 0.3217, 0.0098, 0.7237], ["H", "1a", 0.4127, 0.5225, 0.9181], ["H", "1a", 0.4437, 0.7069, 0.4512], ["H", "1a", 0.4738, 0.7661, 0.671], ["H", "1a", 0.4472, 0.8285, 0.1845], ["H", "1a", 0.4834, 0.3702, 0.2429], ["H", "1a", 0.5788, 0.2133, 0.3272], ["H", "1a", 0.7299, 0.7675, 0.5951], ["H", "1a", 0.7317, 0.6039, 0.7722], ["H", "1a", 0.735, 0.1597, 0.0568], ["H", "1a", 0.7786, 0.4475, 0.3842], ["H", "1a", 0.8185, 0.9892, 0.4287], ["H", "1a", 0.9796, 0.9385, 0.088], ["O", "1a", 0.5559, 0.1324, 0.5694], ["N", "1a", 0.6423, 0.4693, 0.6685], ["N", "1a", 0.7579, 0.341, 0.8585]], "relaxed_in": "r²SCAN+rVV10", "starting_structure": "a measured one from the Crystallography Open Database"}, "values": {"band_gap_eV": 4.42, "gap_type": "indirect", "valence_top_at": "zone-boundary point k = (0, 0.5, 0)", "conduction_bottom_at": "Γ", "least_direct_gap_eV": 4.49, "least_direct_gap_at": "Γ", "band_gap_with_spin_orbit_eV": 4.42}, "ground_state": {"method": "r²SCAN+rVV10", "program": "dft", "energy_above_hull_meV_per_atom": 132, "band_gap_eV": 3.63, "magnetic_order": "none"}, "notes_on_the_results": {"notes": ["Spin–orbit coupling doesn't change the gap in r²SCAN on this structure, and so is taken not to change HSE06's."]}, "run_times": {"this_property": ["HSE06 single point with band energies (40 atoms, 24 k-points, bands at 5 k-points): 26 s on 16 vCPUs (AMD EPYC).", "r²SCAN single point, 2 runs (40 atoms): 7 s (36 k-points) and 24 s (140 k-points) on 16 vCPUs (AMD EPYC).", "r²SCAN single point with band energies, 2 runs (40 atoms, 36 k-points): 13 s (bands at 144 k-points) and 14 s (bands at 52 k-points) on 16 vCPUs (AMD EPYC).", "r²SCAN+SOC single point with band energies (40 atoms, 36 k-points, with a search for the band edges over many further k-points): 56 s on 16 vCPUs (AMD EPYC).", "Together these used 37 vCPU-minutes.", "Of these, the runs added for a study of the band edges with spin–orbit coupling (methods run: r²SCAN, r²SCAN+SOC) used 30 vCPU-minutes.", "A calculation may also rest on runs that weren't added for it."]}}